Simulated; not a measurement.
{"formula": "MnGe2Br6", "space_group": "C2/m", "property": "altermagnetism and spin splitting", "method": {"name": "r²SCAN+U+rVV10 (U = 1.7 eV on Mn)", "program": "dft", "known_error": "Its classing of a given order agreed with a second analysis for all 137 antiferromagnets in our tests, so it is as sure as the calculated order and structure."}, "notes": ["These values belong to the calculated collinear order, which may well not be the real one, and another order would have others.", "The remaining notes are on the crystal's structure and ground state.", "In our tests on five chlorides and bromides, the gap in r²SCAN with a U was up to 1.5 eV too narrow.", "r²SCAN+U+rVV10 can choose the wrong magnetic order, or give one to a crystal that really has none."], "caution": "The crystal's structure or ground state is in some doubt; see the notes after the results.", "values": {"is_altermagnet": false, "largest_spin_moment_within_a_sphere_μB": 4.56}, "structure": {"cell": {"a": 14.374, "b": 3.943, "c": 9.301, "beta": 103.81}, "sites": [["Mn", "2a", 0, 0, 0], ["Ge", "4i", 0.3335, 0, 0.6691], ["Br", "4i", 0.0229, 0, 0.2948], ["Br", "4i", 0.3063, 0, 0.3532], ["Br", "4i", 0.3663, 0, 0.9737]], "relaxed_in": "r²SCAN+U+rVV10 (U = 1.7 eV on Mn)", "starting_structure": "a calculated one from the Alexandria database"}, "ground_state": {"method": "r²SCAN+U+rVV10", "program": "dft", "energy_above_hull_meV_per_atom": 12, "magnetic_order": "antiferromagnetic", "kind_of_order_is_decided_in_this_method": false}, "notes_on_the_results": {"notes": ["In the calculated order, spins are parallel out to 3.94 Å, and opposed in all of the Mn–Mn pairs at 7.45 Å and in none at 7.89 Å. The real crystal's pattern can be another.", "It isn't an altermagnet, since a translation takes one spin's atoms to the other's, which makes the two spins' bands the same at every k-point. None of the orders that were searched is one.", "The remaining notes are on the crystal's structure and ground state.", "The magnetic order is undecided, since the lowest states are too close to rank with confidence."]}}